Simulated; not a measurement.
{"formula": "BiTa7O19", "space_group": "P-6c2", "property": "point defect", "of": {"defect": "Ta vacancy", "site": ["Ta", "2c", "1/3", "2/3", 0]}, "method": {"name": "HSE06 supercell at one k-point, with the atoms held where r²SCAN left them after a search in PBEsol, and corrected for its size", "program": "VASP 6.6.1, with our DFT code for the band gap and the permittivities, and pydefect 0.10.1 for the correction"}, "notes": ["Each charge's spin was chosen at a k-point that splits degenerate levels, and in PBEsol unless another came close there, so a higher one may be the true one. Only the nearest neighbours are listed, so longer bonds may be left out.", "In such a compound of Bi and Ta, HSE06's gap may be too wide as well as too narrow, and the levels' depths err with it.", "The remaining notes are on the crystal's structure and ground state.", "With spin–orbit coupling a gap in r²SCAN is usually too narrow, so it needn't be nearer the real one than the gap without."], "caution": "Some of these results are doubtful; see the notes after them.", "structure": {"cell": {"a": 6.226, "c": 20.055}, "sites": [["Bi", "2a", 0, 0, 0], ["Ta", "2c", "1/3", "2/3", 0], ["Ta", "12l", 0.0266, 0.3341, 0.1564], ["O", "4g", 0, 0, 0.134], ["O", "4h", "1/3", "2/3", 0.1669], ["O", "6k", 0.0437, 0.2922, 0.25], ["O", "12l", 0.0991, 0.3832, 0.0571], ["O", "12l", 0.4209, 0.0875, 0.6537]], "relaxed_in": "r²SCAN", "starting_structure": "a measured one from the Crystallography Open Database"}, "values": {"host_band_gap_eV": 4.42, "stable_charges": null, "transition_levels": [{"charges": "+3/+2", "above_valence_band_eV": null, "below_conduction_band_eV": null}, {"charges": "+2/0", "above_valence_band_eV": null, "below_conduction_band_eV": null}, {"charges": "0/-1", "above_valence_band_eV": null, "below_conduction_band_eV": null}, {"charges": "-1/-5", "above_valence_band_eV": null, "below_conduction_band_eV": null}]}, "ground_state": {"method": "r²SCAN", "program": "our DFT code", "energy_above_hull_meV_per_atom": 0, "magnetic_order": "none"}, "notes_on_the_results": {"notes": ["Charges from +3 to −5 were calculated, in a supercell of 162 atoms whose images lie 10.8 Å apart. There, at one mean-value k-point, away from Γ, VASP relaxed 64 defect structures with PBEsol, and then, with r²SCAN, the best at each charge that the defect held. A relaxation stops, often at its first step in the second functional, once it is predicted to gain under 4 meV more in the first or 8 meV in the second, and that gain is counted. One that runs out of steps may have up to 50 meV left. The size correction (after Kumagai and Oba) uses a static permittivity of 40 to 75 by axis. Of two sites it is on the one that is lowest at a charge of −5, by 2.00 eV in PBEsol. Its other charges were started only there, and on another site its levels may differ.", "VASP then ran HSE06 on eight of the defect's structures and on the perfect cell, with the atoms held. Those are the states that were stable in r²SCAN or might become so, and the hybrid hasn't tested any other charge. The valence-band top is the perfect cell's highest level, moved by r²SCAN's step from its k-point to the true top, and the gap of 4.4 eV is HSE06's by our DFT code. These values leave out spin–orbit coupling, which narrows the ground state's gap by 0.31 eV.", "The study in r²SCAN has these doubts. At a charge of +2, but for the move of the valence-band top to HSE06's, holes are bound hardly more deeply than in the perfect crystal, if at all, and may lie on the host. So that charge isn't counted. A separate search, for the crystal's neutral vacancies, which our DFT code relaxed from a learned potential's guesses, found this defect lower, with a formation energy at the valence-band top of 6.53 eV at a charge of 0, though perhaps on another site. So a stable charge or a level may be missing or wrong here. Whether a charge more positive than −4 is stable isn't known, since that turns on an energy that this method can't give. The hybrid ran only on its structures, so a level beside a charge of +2 isn't settled here either.", "As the Fermi level rises through the gap, the defect's charge seems to go from +3 to +2, then 0, then −1, then −5. (+3/+2) isn't settled, and came out 0.62 eV above the valence-band top and 3.79 eV below the conduction-band bottom. (+2/0) isn't settled, and came out 0.97 eV above the valence-band top and 3.45 eV below the conduction-band bottom. It takes more than one electron at once (negative U), and there the charge +1 lies 0.28 eV higher. (0/−1) isn't settled, and came out 1.30 eV above the valence-band top and 3.11 eV below the conduction-band bottom. (−1/−5) isn't settled: at a charge of −4, the search for a trapped hole found only one that has at most a quarter of its orbital on any one atom, and whose depth this method can't give. Such a carrier can still be a small polaron that one atom shares with its neighbours. By r²SCAN or r²SCAN+rVV10, with the self-interaction taken out, most that we examined had over two thirds of their orbital on seven atoms. Whatever that state's energy, the charges −3 and −5 cross 1.31 eV above the valence-band top and 3.11 eV below the conduction-band bottom. The charge of −1 may not be stable at all, since the state at a charge of −4 may lie lower.", "Counting from the valence-band top, the study from r²SCAN's energies, in the same gap, has (+3/+2) at 0.61 eV; (+2/0) at 1.08 eV; (0/−1) at 1.26 eV; (−1/−5) unsettled at 1.62 eV. Not all of that study's levels are settled.", "At a charge of −5, its 6 nearest O (at first 1.99 Å away) move about 0.3 Å outwards. At a charge of −1, with two unpaired electrons and 95% of the atoms' spin on two O, one O atom nearby moves 1.5 Å, and then has 1 O at 1.22 Å, while one other O atom moves 0.8 Å. At a charge of 0, with one unpaired electron and 94% of the atoms' spin on three O, one O atom nearby moves 1.9 Å, into the empty site, and then has 2 O at 1.35 to 1.37 Å. At a charge of +2, with one unpaired electron and 95% of the atoms' spin on three O, one O atom nearby moves 1.6 Å, and then has 2 O at 1.37 Å. At a charge of +3, with two unpaired electrons and 74% of the atoms' spin on three O, one O atom nearby moves 1.6 Å, and then has 2 O at 1.36 Å.", "At a charge of +2, HSE06 leaves a force of 1.6 eV/Å, net of any in the perfect cell, on an atom, so that state might gain up to some tenths of an eV by relaxing.", "At a charge of −3 or above, the vacancy's holes can bond the anions around it in many ways. So further starting structures brought those anions together, or moved one towards the empty site. The most promising new structures, if any, were also relaxed in r²SCAN, and count where it finds them clearly lower. A still lower one isn't ruled out. At a charge of −5 the correction for the cell's size is 1.3 eV. It takes the charge as a point, and hasn't been tested here at so high a charge, so what rests on that state is less sure than usual.", "These further numbers aren't settled. By HSE06's own states, at +3, +2, +1, 0, −1, −2, −3 and −5, (−1/−5) lies 1.80 eV above the valence-band top.", "The remaining notes are on the crystal's structure and ground state.", "The ground state's band edges weren't searched for again with spin–orbit coupling, so its gap with that may be too wide.", "Without spin–orbit coupling, a wide gap in r²SCAN of an oxide of Bi is typically within about 10% of the measured edge of absorption."], "on_the_method": {"known_error": "This sort of defect wasn't checked systematically, but donors' levels deeper than 0.1 eV were 0.3 eV from measured ones on average, and anion vacancies' 0.5 eV."}}, "run_times": {"this_property": ["Our DFT code, r²SCAN single point (54 atoms, 32 k-points): 49 s on 4 vCPUs (AMD EPYC).", "Our DFT code, HSE06 single point with band energies (54 atoms, 9 k-points, bands at 1 k-point): 3.2 min on 16 vCPUs (AMD EPYC).", "Our DFT code, r²SCAN single point with band energies (54 atoms, 50 k-points, bands at 4 k-points): 45 s on 4 vCPUs (Intel Xeon 6975P-C).", "Our DFT code, r²SCAN DFPT Γ-point phonons, permittivity and Born charges with their ground state (54 atoms, 32 k-points, further k-points of its own for the field's response): 8.1 min on 16 vCPUs (AMD EPYC).", "pydefect, finite-size charge corrections, 93 runs: 2 to 19 s each on 4 vCPUs, summing to 5.7 min.", "Its runs, timed or not, include those on the perfect crystal, and the semilocal search for the defect's structures."]}}